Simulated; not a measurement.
{"formula": "Ba3AlS4Cl", "space_group": "Pnma", "property": "large polarons", "method": {"name": "r²SCAN+rVV10, by Fröhlich's model and Feynman's solution of it, from the band masses, the Born charges and the vibrations at Γ, with the response to a field in r²SCAN", "program": "dft", "known_error": "In our tests on six simple semiconductors and halides, the electrons' coupling lay within 20% of the value that follows from measurements in five (listed by Devreese, arXiv:cond-mat/0004497) and was half of it in CuCl (whose measured phonon we took from memory), and holes, edges of d or f bands and compounds of Pb, Bi or Po weren't tested."}, "notes": ["Masses are in electron masses, at the polar phonons' energy from each band edge, and α is the Fröhlich coupling. The model leaves out short-range forces, which can trap a carrier whatever its α.", "Here k is in the reciprocal vectors of the cell that is given.", "The remaining notes are on the crystal's structure and ground state.", "The gap in r²SCAN+rVV10 is typically 20 to 30% too narrow, by our tests."], "structure": {"cell": {"a": 12.223, "b": 9.564, "c": 8.426}, "sites": [["Ba", "4c", 0.0207, 0.25, 0.0888], ["Ba", "8d", 0.1677, 0.0209, 0.5865], ["Al", "4c", 0.3945, 0.25, 0.8112], ["S", "4c", 0.2151, 0.25, 0.8644], ["S", "4c", 0.4925, 0.25, 0.0349], ["S", "8d", 0.0723, 0.5503, 0.1884], ["Cl", "4c", 0.2687, 0.25, 0.3318]], "relaxed_in": "r²SCAN+rVV10", "starting_structure": "a measured one from the Crystallography Open Database"}, "values": {"electron_frohlich_coupling": 3.02, "electron_polaron_binding_meV": 88, "electron_polaron_mass_m_e": 1.5, "hole_frohlich_coupling": 4.38, "hole_polaron_binding_meV": 130, "hole_polaron_mass_m_e": 6.0, "mean_longitudinal_polar_phonon_meV": 28}, "ground_state": {"method": "r²SCAN+rVV10", "program": "dft", "energy_above_hull_meV_per_atom": 0, "magnetic_order": "none"}, "notes_on_the_results": {"notes": ["ε∞ is 4.34 and ε₀ is 12.1, and 1/ε∞ − 1/ε₀, as a mean over directions, is 0.148. The longitudinal polar modes that screen most lie between 18 and 61 meV. One mean stands for them only roughly.", "Electrons, at Γ: the conductivity mass is 0.82, and α uses ⟨√m⟩² = 0.82. Summed over the polar modes, α is 3.02, and with a mean phonon of 28 meV the length √(ħ/2mω) is 12.9 Å. The polaron is bound by 87.8 meV, and its mass is 1.5.", "Holes, at the zone-boundary point k = (0.5, 0, 0.5): the conductivity mass is 1.4, and α uses ⟨√m⟩² = 1.7, over 2 bands. Summed over the polar modes, α is 4.38, and with a mean phonon of 28 meV the length √(ħ/2mω) is 9.0 Å. The polaron is bound by 130 meV, and its mass is 6.0. With the band's anisotropy, the coupling is taken to add to the polaron's mass as α = 5.13 would in a round band. The bands' mixing, which is left out, would make the polaron heavier. By direction and band, the masses run from about 0.87 to 11 or more, so one mass stands for them only roughly."]}, "run_times": {"this_property": ["r²SCAN+rVV10 finite-difference Γ-point phonons with their ground state (36 atoms, 12 k-points): 3.6 min on 16 vCPUs (AMD EPYC).", "r²SCAN DFPT permittivity and Born charges with their ground state (36 atoms, 12 k-points, further k-points of its own for the field's response): 35 s on 16 vCPUs (AMD EPYC).", "r²SCAN+rVV10 single point with band energies, 2 runs (36 atoms, 12 k-points, bands at 56 k-points): 30 to 36 s each on 16 vCPUs (AMD EPYC).", "Together these used 85 vCPU-minutes."]}}